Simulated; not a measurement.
{"formula": "MnRhAl2", "space_group": "P4/mmm", "property": "Bader charges", "method": {"name": "r²SCAN, with Bader's analysis of the density", "program": "our DFT code", "known_error": "In our tests on over 100 crystals, our DFT code's and VASP's mean charges of an element differed by 0.01 e in the median, and by about 0.3 e at most, in perchlorates, where our DFT code's match a calculation with all the electrons."}, "notes": ["A Bader charge is not an oxidation state: in a salt it's usually smaller, and in an alloy it also counts how the atoms share the space.", "Our own script averages the atoms' charges, and gives any maximum of the density on a bond between two like atoms of a non-metal or metalloid to those atoms.", "Electrons between the atoms, as in an electride, count as an atom's unless the density has a maximum there.", "The remaining notes are on the crystal's structure and ground state.", "r²SCAN can give a metal moments that are too large, or that the real one lacks, and can choose the wrong order."], "values": {"mean_charges_e": {"Mn": -0.42, "Rh": -2.6, "Al": 1.51}, "mean_basin_volumes_Å3": {"Mn": 14.9, "Rh": 24.1, "Al": 7.6}}, "structure": {"cell": {"a": 4.045, "c": 3.309}, "sites": [["Mn", "1a", 0, 0, 0], ["Rh", "1c", 0.5, 0.5, 0], ["Al", "2e", 0, 0.5, 0.5]], "relaxed_in": "r²SCAN", "starting_structure": "a calculated one from the Alexandria database"}, "ground_state": {"method": "r²SCAN", "program": "our DFT code", "energy_above_hull_meV_per_atom": 68, "magnetic_order": "antiferromagnetic"}, "run_times": {"this_property": ["Our DFT code, r²SCAN single point with Bader charges (8 atoms, 792 k-points, spin-polarised): 27 s on 16 vCPUs (Intel Xeon)."]}}